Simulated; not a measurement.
{"formula": "YPd2CuAl4", "space_group": "R-3m", "property": "plasma frequency and Fermi velocity", "method": {"name": "r²SCAN", "program": "The DFT code and BoltzTraP2 26.3.1", "known_error": "In our tests on 28 metals, its plasma frequencies missed the measured ones by 13% in the median and were mostly too high, most of all in the magnets Fe and FeSn, at 1.7 and 2.6 times the measured."}, "notes": ["BoltzTraP2 interpolated the bands from 512 irreducible k-points. The sums over the Fermi surface are at 300 K, without spin–orbit coupling. The plasma frequency is Drude's, unscreened. All electrons are taken to have one mean free path λ, which isn't calculated. Correlations that make electrons heavier are left out."], "structure": {"cell": {"a": 4.227, "c": 25.934}, "sites": [["Y", "3a", 0, 0, 0], ["Pd", "6c", 0, 0, 0.2375], ["Cu", "3b", 0, 0, 0.5], ["Al", "6c", 0, 0, 0.1329], ["Al", "6c", 0, 0, 0.4047]], "relaxed_in": "r²SCAN", "starting_structure": "a calculated one from the Alexandria database"}, "values": {"plasma_frequency_eV": 5.24, "rms_fermi_velocity_1e5_m_per_s": 7.31, "resistivity_times_mean_free_path_1e-16_ohm_m2": 13.8, "lowest_plasma_frequency_eV": 3.29, "highest_plasma_frequency_eV": 5.99, "resistivity_times_mean_free_path_along_best_axis_1e-16_ohm_m2": 10.9, "resistivity_times_mean_free_path_along_worst_axis_1e-16_ohm_m2": 28.5}, "ground_state": {"method": "r²SCAN", "program": "dft", "energy_above_hull_meV_per_atom": 115, "magnetic_order": "none"}, "notes_on_the_results": {"notes": ["The plasma frequency is 5.99 eV in the ab plane and 3.29 along c, with a root mean square of 5.24. On their own k-mesh, these sums have 0.33 states per eV and atom at the Fermi level.", "The resistivity times λ is 10.9 × 10⁻¹⁶ Ω m² in the ab plane and 28.5 along c, with a harmonic mean of 13.8."]}, "run_times": {"this_property": ["r²SCAN single point with band energies (8 atoms, 392 k-points, bands at 80 k-points): 11 s on 4 vCPUs (AMD EPYC).", "r²SCAN single point with band energies, 4 runs (8 atoms, 392 k-points): from 8 s (bands at 512 k-points) to 10 s (bands at 320 k-points) on 16 vCPUs (AMD EPYC), summing to 37 s.", "BoltzTraP2, band interpolation and Boltzmann transport, 3 runs (8 atoms, 6 bands): from 10 s (169 irreducible k-points) to 13 s (80 irreducible k-points) on 4 vCPUs (AMD EPYC), summing to 33 s.", "Together these used 13 vCPU-minutes."]}}